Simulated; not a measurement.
{"formula": "Ca4Hg3Sb", "space_group": "I4/mmm", "property": "optical response and colour of a metal", "method": {"name": "r²SCAN", "program": "dft", "known_error": "In our tests on 21 metals, its reflectance near 633 nm missed the measured one by 4 percentage points in the median, but by 19 to 28 in copper, TiN and AuAl₂, and in an earlier test by 38 in VN."}, "notes": ["The spectrum is that of independent particles, without local fields or spin–orbit coupling. The free electrons' damping isn't calculated, but taken as 0.1 eV. The transitions between bands are smeared by 0.1 eV, and their lifetimes, which would smooth peaks and dips, are left out.", "A reflectance is a flat surface's at normal incidence, and the colour is that of its mirror reflection in daylight. They and ε are means over polarisations. The film is free-standing and has that mean ε, and the sunlight is AM1.5G. The sphere is far smaller than the wavelength, and a value for a range is a mean over photon energy.", "The lowest plasmon is taken as the first energy at which ε₁ rises through zero with an ε₂ under 2, or under 5 if that zero is sharp. The strongest peak of energy loss can lie far higher. Over 8 eV ε₁ often grazes zero, so the plasmon can be many eV wide, and another zero could have counted. Its energy hasn't been tested against measurement."], "structure": {"cell": {"a": 5.296, "c": 15.489}, "sites": [["Ca", "8g", 0, 0.5, 0.1298], ["Hg", "2a", 0, 0, 0], ["Hg", "4e", 0, 0, 0.2428], ["Sb", "2b", 0, 0, 0.5]], "relaxed_in": "r²SCAN", "starting_structure": "a calculated one from the Alexandria database"}, "values": {"unscreened_plasma_energy_of_free_electrons_eV": 3.77, "polarisation_of_plasmon_and_onset": "none, as they are those of the mean ε", "lowest_plasmon_eV": 9.31, "interband_onset_eV": null, "reflectance_percent": {"450 nm": 53, "550 nm": 58, "633 nm": 63, "650 nm": 65}, "permittivity_at_633_nm": {"ε1": -9.5, "ε2": 14}, "interband_ε2": {"0.5 eV": 50, "0.75 eV": 44, "1 eV": 30, "1.25 eV": 17, "1.5 eV": 21, "2 eV": 13, "3 eV": 7.1, "5 eV": 4.6}, "plasmonic_quality_−ε1/ε2_at_633_nm": 0.68, "colour_CIELAB": {"L*": 81, "a*": 1, "b*": 5, "C*": 5}, "sunlight_absorbed_by_an_opaque_piece_percent": 39, "daylight_through_a_10_nm_film_percent": 34, "width_of_hyperbolic_range_eV": 0.0, "absorption_of_a_small_sphere_in_water_um2_per_um3": {"400 to 700 nm": 27, "700 to 1350 nm": 5.9}, "mean_interband_ε2_from_800_to_2500_nm": 31}, "ground_state": {"method": "r²SCAN", "program": "dft", "energy_above_hull_meV_per_atom": 24, "magnetic_order": "none"}, "notes_on_the_results": {"notes": ["The free electrons' plasma energy is 3.77 eV (3.7 across c and 3.8 along c). The mean ε₁ first rises through zero at 1.40 eV, but with an ε₂ of 18 that is too damped to count as a plasmon. The lowest zero that is sharp, or has little loss, is the plasmon at 9.31 eV.", "Up to 8 eV, the mean ε₂ of the transitions between bands has a local peak of 28 at 1.6 eV. It is already over 1 at 0.3 eV, the lowest energy that is looked at, so no onset is given. A clear window, in which it stays under 1 just above the plasmon, is looked for only where the plasmon lies under 5 eV.", "At 633 nm, by axis, ε is −12 + 15i across c and −4.3 + 11i along c. Depending on the polarisation, it reflects 68% across c and 54% along c, a contrast of 15 points by the unrounded values.", "The absorption of a small sphere of it in water has no strong, clear peak between 0.5 and 5 eV, but rises to 94 μm² per μm³ by 5 eV. The sphere's plasmon needs ε₁ near −3.5 and a small ε₂.", "From 4.20 eV to 4.94 eV, ε₁ is negative for one polarisation and positive for another, and that is the widest of several such stretches. But to count as hyperbolic it has to be larger in size than ε₂ in both, and no such range is 0.05 eV wide. Within that stretch it comes nearest at 4.72 eV, where ε is −2.1 + 4.7i across c and 0.59 + 4.5i along c."]}, "run_times": {"this_property": ["r²SCAN single point with independent-particle optics (8 atoms, 256 k-points, 139 bands, k·p interpolation between the k-points): 1.8 min on 4 vCPUs (Intel Xeon)."]}}